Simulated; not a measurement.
{"formula": "CsUBS4", "space_group": "P2_1/m", "property": "band gap", "method": {"name": "HSE06, without phonons or spin–orbit coupling", "program": "dft", "known_error": "We have no test on such magnets, and in our tests on four magnetic dioxides of actinides HSE06 missed the measured gap by 0.3 eV on average."}, "notes": ["Spin–orbit coupling, which is left out, splits a partly filled f shell, and may change this gap markedly.", "Coordinates of k are in the reciprocal axes of the conventional cell.", "The remaining notes are on the crystal's structure and ground state.", "A partly filled 5f shell has several states in r²SCAN, and a calculation can end in one that is up to 0.1 eV per atom above the lowest, with another gap and another ranking of the magnetic orders.", "The ground state's moments on uranium are the spins alone, without the orbital moments that spin–orbit coupling brings. The real moments on uranium, and their order, may be quite different, or they may vanish.", "r²SCAN puts the filled 5f levels of uranium too high and the empty ones too low, so the real gap may be much wider than r²SCAN's.", "r²SCAN can choose the wrong magnetic order, or give one to a crystal that really has none."], "caution": "The crystal's structure or ground state is in some doubt; see the notes after the results.", "structure": {"cell": {"a": 6.015, "b": 6.441, "c": 9.285, "beta": 106.47}, "sites": [["Cs", "2e", 0.2233, 0.25, 0.4366], ["U", "2e", 0.6924, 0.25, 0.9521], ["B", "2e", 0.142, 0.25, 0.8361], ["S", "2e", 0.1588, 0.25, 0.0499], ["S", "2e", 0.8299, 0.25, 0.7044], ["S", "4f", 0.311, 0.0079, 0.8003]], "relaxed_in": "r²SCAN", "starting_structure": "a calculated one from the Alexandria database"}, "values": {"band_gap_eV": 2.12, "gap_type": "direct", "valence_top_at": "zone-boundary point k = (0, 0, 0.5)", "conduction_bottom_at": "zone-boundary point k = (0, 0, 0.5)", "least_direct_gap_eV": 2.12, "band_gap_with_spin_orbit_eV": null}, "ground_state": {"method": "r²SCAN", "program": "dft", "energy_above_hull_meV_per_atom": 0, "band_gap_eV": 0.67, "band_gap_with_spin_orbit_eV": 0.56, "magnetic_order": "ferromagnetic", "kind_of_order_is_decided_in_this_method": false}, "notes_on_the_results": {"notes": ["Both edges belong to the majority spin.", "The valence bands are as high at a point near k = (0.2, 0, −0.42), to within 0.01 eV.", "HSE06 with spin–orbit coupling isn't set up here for magnets. The change that the coupling makes in r²SCAN would leave a gap of 2.01 eV, but what it does to this partly filled shell there needn't hold in HSE06.", "The remaining notes are on the crystal's structure and ground state.", "The magnetic order is undecided, since the lowest states are too close to rank with confidence."]}, "run_times": {"this_property": ["HSE06 single point with band energies, 2 runs (14 atoms, 24 k-points, bands at 7 k-points, spin-polarised): 6.8 to 17 min each on 16 vCPUs (Intel Xeon).", "PBEsol+U single point, 2 runs (14 atoms, 12 k-points, spin-polarised): 21 to 51 s each on 4 vCPUs (Intel Xeon).", "PBEsol+U search for the lowest filling of the orbitals (14 atoms, 12 k-points, spin-polarised, light settings): 2.0 min on 4 vCPUs (Intel Xeon).", "Together these used 6.6 vCPU-hours."]}}